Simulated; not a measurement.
{"formula": "Zr2TiN", "space_group": "Immm", "property": "orbital make-up of the electronic states", "method": {"name": "r²SCAN, with Löwdin's projections of the states", "program": "our DFT code", "known_error": "In our tests on 61 crystals, our DFT code and VASP agreed within 0.05 eV on a centre and 1 point on a share nine times in ten, but another choice of orbitals often changes a share by 10 to 60% of itself, and typically moves a centre by 0.1 eV, or by 0.3 for an early metal's d and 0.7 for a metal's p."}, "notes": ["Our DFT code projects the states on free atoms' orbitals, made orthogonal by Löwdin's method, and our own script averages over energy, so counts and shares are approximate.", "A shell's centre is the mean energy of the middle 80% of its filled states, over all its element's atoms, and its marks are the means around their 10% and 90% points. Its count includes its share of the bonds, so a formally empty shell has one too.", "What a shell has below the lowest energy that is counted, as in the 2s bands of N, O and F, is left out, so its count can be short.", "Energies are from the Fermi level, and states are counted down to −12 eV. A shell may have gaps between its marks, so its centre is a mean and needn't be a level. Weight in a distant band can pull a mark far out, and the centre too.", "Densities of states are of both spins, and are converged to about 5%, except beside narrow peaks and in dips. Those at the Fermi level are averaged over about 0.1 eV, so beside a steep edge they take in its tail.", "The rest of the states lies in shells that aren't named, such as most elements' outer s, or in no orbital, as between the atoms. Most metals' empty p shells aren't projected on, so their neighbours' counts and shares take in part of that weight."], "values": {"filled_shells": {"Zr 4d": {"electrons_per_atom": 2.9, "centre_eV": -1.74, "lower_mark_eV": -5.3, "upper_mark_eV": -0.4}, "Ti 3d": {"electrons_per_atom": 2.6, "centre_eV": -1.74, "lower_mark_eV": -5.3, "upper_mark_eV": -0.4}, "N 2p": {"electrons_per_atom": 4.1, "centre_eV": -5.19, "lower_mark_eV": -6.0, "upper_mark_eV": -3.6}}, "states_at_the_fermi_level_per_eV_per_atom": 0.6, "mean_states_per_eV_per_atom_in_ranges_from_the_fermi_level": {"−1.5 to 0 eV": 0.87, "−0.3 to 0 eV": 0.61, "0 to 0.3 eV": 0.73, "0 to 1.5 eV": 0.81}, "shares_at_the_fermi_level_percent": {"Zr 4d": 55, "Ti 3d": 33, "N 2p": 2, "the rest": 11}, "states_at_the_fermi_level_per_eV_per_atom_of_its_element": {"Zr 4d": 0.66, "Ti 3d": 0.78, "N 2p": 0.037}}, "structure": {"cell": {"a": 3.326, "b": 4.084, "c": 9.965}, "sites": [["Zr", "4i", 0, 0, 0.3471], ["Ti", "2a", 0, 0, 0], ["N", "2d", 0.5, 0, 0.5]], "relaxed_in": "r²SCAN", "starting_structure": "a calculated one from the Alexandria database"}, "ground_state": {"method": "r²SCAN", "program": "our DFT code", "energy_above_hull_meV_per_atom": 31, "magnetic_order": "none"}, "notes_on_the_results": {"notes": ["Within 1.5 eV of the Fermi level the density of states, per eV and atom and averaged over about 0.1 eV, is highest (1.54) at the lower end of that range. Within 1.5 eV of the Fermi level it is lowest (0.56) at −0.30 eV."]}, "run_times": {"this_property": ["Our DFT code, r²SCAN single point with density of states (4 atoms, 11×11×11 k-mesh, 21×21×21 k-mesh for the density of states): 13 s on 16 vCPUs (AMD EPYC)."]}}